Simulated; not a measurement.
{"formula": "BaAu3As", "space_group": "I4mm", "property": "plasma frequency and Fermi velocity", "method": {"name": "r²SCAN", "program": "The DFT code and BoltzTraP2 26.3.1", "known_error": "In our tests on 28 metals, its plasma frequencies missed the measured ones by 13% in the median and were mostly too high, most of all in the magnets Fe and FeSn, at 1.7 and 2.6 times the measured."}, "notes": ["BoltzTraP2 interpolated the bands from 180 irreducible k-points. The sums over the Fermi surface are at 300 K, without spin–orbit coupling. The plasma frequency is Drude's, unscreened. All electrons are taken to have one mean free path λ, which isn't calculated. Correlations that make electrons heavier are left out."], "structure": {"cell": {"a": 4.72, "c": 10.591}, "sites": [["Ba", "2a", 0, 0, 0], ["Au", "2a", 0, 0, 0.3914], ["Au", "4b", 0, 0.5, 0.2437], ["As", "2a", 0, 0, 0.6352]], "relaxed_in": "r²SCAN", "starting_structure": "a calculated one from the Alexandria database"}, "values": {"plasma_frequency_eV": 3.61, "rms_fermi_velocity_1e5_m_per_s": 6.04, "resistivity_times_mean_free_path_1e-16_ohm_m2": 25.5, "lowest_plasma_frequency_eV": 3.07, "highest_plasma_frequency_eV": 4.5, "resistivity_times_mean_free_path_along_best_axis_1e-16_ohm_m2": 19.0, "resistivity_times_mean_free_path_along_worst_axis_1e-16_ohm_m2": 30.9}, "ground_state": {"method": "r²SCAN", "program": "dft", "energy_above_hull_meV_per_atom": 62, "magnetic_order": "none"}, "notes_on_the_results": {"notes": ["The plasma frequency is 3.07 eV in the ab plane and 4.50 along c, with a root mean square of 3.61. On their own k-mesh, these sums have 0.32 states per eV and atom at the Fermi level.", "The resistivity times λ is 30.9 × 10⁻¹⁶ Ω m² in the ab plane and 19.0 along c, with a harmonic mean of 25.5."]}, "run_times": {"this_property": ["r²SCAN single point with band energies, 3 runs (5 atoms, 400 k-points): from 19 s (bands at 66 k-points) to 44 s (bands at 320 k-points) on 4 vCPUs (AMD EPYC), summing to 95 s.", "BoltzTraP2, band interpolation and Boltzmann transport, 2 runs (5 atoms, 3 bands): 6 s (66 irreducible k-points) and 6 s (180 irreducible k-points) on 4 vCPUs (AMD EPYC).", "Together these used 7.1 vCPU-minutes."]}}